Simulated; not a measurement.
{"formula": "C16H18FNO2", "space_group": "C2", "property": "electric field gradients and quadrupole couplings", "method": {"name": "r²SCAN+rVV10", "program": "dft", "known_error": "In our tests on 74 crystals, 83 quadrupole couplings of various elements lay typically 10% from the measured ones, and within 25% four times in five, though small ones can be far off."}, "notes": ["The gradients are for atoms at rest. Vzz is the tensor's principal value of largest size. A coupling is the size of eQVzz/h, for the isotope's tabulated quadrupole moment Q (Stone, IAEA, INDC(NDS)-0833, 2021). A site's number counts its element's sites in the structure's order.", "Our tests had no ²H, and no ¹⁴N in a molecule. Where water or a CH₃, NH₃ or NH₄ group turns, a measured coupling is an average, and can be far smaller.", "The remaining notes are on the crystal's structure and ground state.", "In a crystal of molecules, the gap in r²SCAN+rVV10 was typically 35 to 45% narrower than by G₀W₀ in our tests."], "caution": "Some of these results are doubtful; see the notes after them.", "values": {"sites": {"C1": {"Vzz_1e21_V_per_m2": 2.99, "asymmetry": 0.14}, "C2": {"Vzz_1e21_V_per_m2": 3.09, "asymmetry": 0.13}, "C3": {"Vzz_1e21_V_per_m2": 3.14, "asymmetry": 0.05}, "C4": {"Vzz_1e21_V_per_m2": 2.83, "asymmetry": 0.22}, "C5": {"Vzz_1e21_V_per_m2": 3.01, "asymmetry": 0.06}, "C6": {"Vzz_1e21_V_per_m2": 2.46, "asymmetry": 0.51}, "C7": {"Vzz_1e21_V_per_m2": 0.92, "asymmetry": 0.14}, "C8": {"Vzz_1e21_V_per_m2": 3.15, "asymmetry": 0.25}, "C9": {"Vzz_1e21_V_per_m2": -4.43, "asymmetry": 0.91}, "C10": {"Vzz_1e21_V_per_m2": 2.22, "asymmetry": 0.27}, "C11": {"Vzz_1e21_V_per_m2": 2.17, "asymmetry": 0.3}, "C12": {"Vzz_1e21_V_per_m2": -0.92, "asymmetry": 0.22}, "C13": {"Vzz_1e21_V_per_m2": 2.94, "asymmetry": 0.07}, "C14": {"Vzz_1e21_V_per_m2": 3.98, "asymmetry": 0.31}, "C15": {"Vzz_1e21_V_per_m2": 3.04, "asymmetry": 0.13}, "C16": {"Vzz_1e21_V_per_m2": 2.39, "asymmetry": 0.53}, "H1": {"Vzz_1e21_V_per_m2": 2.84, "asymmetry": 0.06, "isotope": "2H", "quadrupole_coupling_size_MHz": 0.196, "highest_NQR_line_MHz": 0.15}, "H2": {"Vzz_1e21_V_per_m2": 2.87, "asymmetry": 0.06, "isotope": "2H", "quadrupole_coupling_size_MHz": 0.199, "highest_NQR_line_MHz": 0.152}, "H3": {"Vzz_1e21_V_per_m2": 2.89, "asymmetry": 0.05, "isotope": "2H", "quadrupole_coupling_size_MHz": 0.2, "highest_NQR_line_MHz": 0.152}, "H4": {"Vzz_1e21_V_per_m2": 2.9, "asymmetry": 0.07, "isotope": "2H", "quadrupole_coupling_size_MHz": 0.2, "highest_NQR_line_MHz": 0.154}, "H5": {"Vzz_1e21_V_per_m2": 2.79, "asymmetry": 0.03, "isotope": "2H", "quadrupole_coupling_size_MHz": 0.193, "highest_NQR_line_MHz": 0.146}, "H6": {"Vzz_1e21_V_per_m2": 2.86, "asymmetry": 0.08, "isotope": "2H", "quadrupole_coupling_size_MHz": 0.198, "highest_NQR_line_MHz": 0.152}, "H7": {"Vzz_1e21_V_per_m2": 2.78, "asymmetry": 0.04, "isotope": "2H", "quadrupole_coupling_size_MHz": 0.192, "highest_NQR_line_MHz": 0.146}, "H8": {"Vzz_1e21_V_per_m2": 2.65, "asymmetry": 0.04, "isotope": "2H", "quadrupole_coupling_size_MHz": 0.183, "highest_NQR_line_MHz": 0.139}, "H9": {"Vzz_1e21_V_per_m2": 2.9, "asymmetry": 0.07, "isotope": "2H", "quadrupole_coupling_size_MHz": 0.2, "highest_NQR_line_MHz": 0.154}, "H10": {"Vzz_1e21_V_per_m2": 2.89, "asymmetry": 0.07, "isotope": "2H", "quadrupole_coupling_size_MHz": 0.2, "highest_NQR_line_MHz": 0.153}, "H11": {"Vzz_1e21_V_per_m2": 2.74, "asymmetry": 0.04, "isotope": "2H", "quadrupole_coupling_size_MHz": 0.19, "highest_NQR_line_MHz": 0.144}, "H12": {"Vzz_1e21_V_per_m2": 2.73, "asymmetry": 0.01, "isotope": "2H", "quadrupole_coupling_size_MHz": 0.189, "highest_NQR_line_MHz": 0.142}, "H13": {"Vzz_1e21_V_per_m2": 2.78, "asymmetry": 0.01, "isotope": "2H", "quadrupole_coupling_size_MHz": 0.192, "highest_NQR_line_MHz": 0.144}, "H14": {"Vzz_1e21_V_per_m2": 2.12, "asymmetry": 0.06, "isotope": "2H", "quadrupole_coupling_size_MHz": 0.146, "highest_NQR_line_MHz": 0.112}, "H15": {"Vzz_1e21_V_per_m2": 2.06, "asymmetry": 0.04, "isotope": "2H", "quadrupole_coupling_size_MHz": 0.142, "highest_NQR_line_MHz": 0.108}, "H16": {"Vzz_1e21_V_per_m2": 2.83, "asymmetry": 0.06, "isotope": "2H", "quadrupole_coupling_size_MHz": 0.195, "highest_NQR_line_MHz": 0.15}, "H17": {"Vzz_1e21_V_per_m2": 2.43, "asymmetry": 0.04, "isotope": "2H", "quadrupole_coupling_size_MHz": 0.168, "highest_NQR_line_MHz": 0.128}, "H18": {"Vzz_1e21_V_per_m2": 2.73, "asymmetry": 0.08, "isotope": "2H", "quadrupole_coupling_size_MHz": 0.189, "highest_NQR_line_MHz": 0.145}, "O1": {"Vzz_1e21_V_per_m2": -11.9, "asymmetry": 0.71, "isotope": "17O", "quadrupole_coupling_size_MHz": 7.37, "highest_NQR_line_MHz": 2.05}, "O2": {"Vzz_1e21_V_per_m2": -13.3, "asymmetry": 0.38, "isotope": "17O", "quadrupole_coupling_size_MHz": 8.21, "highest_NQR_line_MHz": 2.4}, "N": {"Vzz_1e21_V_per_m2": 3.13, "asymmetry": 0.19, "Vzz_axis": "towards a neighbouring C", "isotope": "14N", "quadrupole_coupling_size_MHz": 1.55, "highest_NQR_line_MHz": 1.24}, "F": {"Vzz_1e21_V_per_m2": 27.1, "asymmetry": 0.15}}}, "structure": {"cell": {"a": 20.568, "b": 6.204, "c": 11.17, "beta": 93.62}, "sites": [["C", "4c", 0.0066, 0.0552, 0.2717], ["C", "4c", 0.0048, 0.9047, 0.8195], ["C", "4c", 0.0213, 0.6984, 0.1932], ["C", "4c", 0.045, 1, 0.3741], ["C", "4c", 0.0594, 0.6437, 0.296], ["C", "4c", 0.0722, 0.7948, 0.387], ["C", "4c", 0.1024, 0.5391, 0.5617], ["C", "4c", 0.1183, 0.743, 0.4941], ["C", "4c", 0.1239, 0.3947, 0.927], ["C", "4c", 0.1477, 0.5995, 0.9518], ["C", "4c", 0.1575, 0.2446, 0.8636], ["C", "4c", 0.1887, 0.065, 0.1871], ["C", "4c", 0.2082, 0.6538, 0.912], ["C", "4c", 0.1965, 0.2196, 0.2934], ["C", "4c", 0.2184, 0.3009, 0.8259], ["C", "4c", 0.2446, 0.5046, 0.8506], ["H", "4c", 0.0125, 0.5797, 0.1229], ["H", "4c", 0.0139, 0.216, 0.7377], ["H", "4c", 0.0333, 0.9493, 0.9006], ["H", "4c", 0.0547, 0.1179, 0.4446], ["H", "4c", 0.0525, 0.5458, 0.5892], ["H", "4c", 0.0808, 0.4844, 0.303], ["H", "4c", 0.1083, 0.3972, 0.5056], ["H", "4c", 0.1193, 0.8808, 0.5553], ["H", "4c", 0.1202, 0.7104, 0.0039], ["H", "4c", 0.1372, 0.0855, 0.8465], ["H", "4c", 0.1352, 0.5215, 0.642], ["H", "4c", 0.1624, -0.0792, 0.2126], ["H", "4c", 0.1609, 0.1457, 0.1138], ["H", "4c", 0.1883, 0.6013, 0.3872], ["H", "4c", 0.1981, 0.8745, 0.415], ["H", "4c", 0.2284, 0.8124, 0.9313], ["H", "4c", 0.2209, 0.6928, 0.5199], ["H", "4c", 0.2466, 0.1807, 0.7815], ["O", "4c", 0.2087, 0.1362, 0.3963], ["O", "4c", 0.1929, 0.4173, 0.2733], ["N", "4c", 0.1856, 0.7246, 0.4512], ["F", "4c", 0.0658, 0.3369, 0.9686]], "relaxed_in": "r²SCAN+rVV10", "starting_structure": "a measured one from the Crystallography Open Database"}, "ground_state": {"method": "r²SCAN+rVV10", "program": "dft", "energy_above_hull_meV_per_atom": 165, "magnetic_order": "none"}, "notes_on_the_results": {"notes": ["By Löwdin's projections, N's p orbital along the axis of Vzz holds 1.25 electrons, and the two across it 1.43 each on average. These counts move charge from anions to cations, so they compare only between sites with like neighbours, and to about 0.03 electron. In our tests an imbalance of under 0.2 electron followed the gradient poorly.", "Where the asymmetry is near 1, Vzz's sign and axis say little.", "The remaining notes are on the crystal's structure and ground state.", "The crystal's relaxation moved far from the starting structure.", "Its volume ends 10% smaller and its cell's c ends 10% shorter than in the measured structure from which it began. The calculation leaves out thermal and zero-point expansion."]}, "run_times": {"this_property": ["r²SCAN+rVV10 single point with electric field gradients (76 atoms, 60 k-points): 46 s on 16 vCPUs (Intel Xeon).", "r²SCAN+rVV10 single point (76 atoms, 60 k-points): 51 s on 16 vCPUs (AMD EPYC).", "Together these used 26 vCPU-minutes."]}}